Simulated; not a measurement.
{"formula": "BaNiCo3O8", "space_group": "R-3m", "property": "magnetic ground state among collinear orders", "method": {"name": "r²SCAN", "program": "dft", "known_error": "On oxides and halides that come out as metals without a U in our tests, it told rightly whether a magnet has a net moment or is an antiferromagnet in 25 of 44, and gave moments to 32 of 38 that have no magnetic order. Its competing phases and elements may have used any of our builds. Put on one zero, their energies agreed within 0.13 meV per atom in nine of ten, but about one magnetic run in fifty ended in another state."}, "notes": ["The moments are spins alone, and a site's is that within a sphere whose radius is about 0.4 of its atom's shortest bond.", "A label such as O1 counts that element's sites, in the structure's order.", "Without a U, r²SCAN can turn an insulating oxide or halide with moments into a metal.", "r²SCAN can give a metal moments that are too large, or that the real one lacks, and can choose the wrong order."], "caution": "Some of these results are doubtful; see the notes after them.", "values": {"magnetic_order": "ferromagnetic", "kind_of_order_is_decided_in_this_method": false, "net_moment_μB_per_formula_unit": 1.0, "magnetisation_T": 0.069, "site_moments_μB": {"Ni": -0.11, "Co": 0.27, "O1": 0.07}, "spin_polarisation_at_fermi_level_percent": -100, "whole_band_gap_of_the_insulating_spin_eV": 1.05, "list_of_orders": [{"order": "spins opposed in none of the Co–Co pairs at 4.85 Å, none at 5.60 Å and all at 6.41 Å", "energy_meV_per_magnetic_atom": -0.2}, {"order": "parallel spins", "energy_meV_per_magnetic_atom": 0}, {"order": "spins opposed in all of the Co–Co pairs at 4.85 Å, 2/3 at 5.60 Å and all at 6.41 Å (0.3 μB on only 2/3 of the Co)", "energy_meV_per_magnetic_atom": 16.2}, {"order": "spins opposed in all of the Co–Co pairs at 4.85 Å, 2/3 at 5.60 Å and none at 6.41 Å (0.3 μB on only 2/3 of the Co)", "energy_meV_per_magnetic_atom": 16.3}]}, "structure": {"cell": {"a": 5.599, "c": 18.618}, "sites": [["Ba", "3a", 0, 0, 0], ["Ni", "3b", 0, 0, 0.5], ["Co", "9d", 0.5, 0, 0.5], ["O", "6c", 0, 0, 0.217], ["O", "18h", 0.1678, 0.8322, 0.1149]], "relaxed_in": "r²SCAN", "starting_structure": "a calculated one, made by putting other elements into a structure from the Materials Project or the Crystallography Open Database and relaxing it with the learned potential PET-OMat"}, "ground_state": {"method": "r²SCAN", "program": "dft", "energy_above_hull_meV_per_atom": 0}, "notes_on_the_results": {"notes": ["By their coarse meshes of k-points, the list's energies can be several meV off.", "The polarisation is averaged over about 0.1 eV, and is negative since it favours the minority spin.", "The magnetic order is undecided, since the lowest states are too close to rank with confidence. One of them has opposed spins and no net moment, and the values are for another.", "No state is clearly lower than this one, of those found from 15 collinear starts. The list's distances and energies, per Co, are from rougher runs with fewer k-points, on the structure relaxed from parallel spins. With the full k-points, and relaxed only where that promised a gain, the best other state lies 0.2 meV per Co lower. That is so slight that parallel spins are shown by convention. The list leaves out further states, from +28 up.", "The ground state's Fermi level lies about 0.2 eV below a gap of about 0.3 eV, with 1 hole between them for every 13 atoms. It is a half-metal, with its gap in the majority spin."]}}